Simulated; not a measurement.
{"title": "Br₂ breaking its Br–Br bond, on bare tetragonal SrTiO₃(001), SrO-ended", "sort": "an etchant's dissociation", "process": "chemical etching, by neutral molecules or atoms in a vacuum, with no ions, light or solvent", "equation": "the surface + Br₂(g) → Br (on 1 O and 2 Sr) + Br (on 2 Sr)", "notation": "A star marks an atom that is bound to the rest of the solid, a dot a dangling bond, and (g) one molecule or atom in the gas.", "surface": "bare tetragonal SrTiO₃(001), SrO-ended.", "molecules": ["Br₂, bromine"], "series": [{"series": "A molecule breaks one of its bonds on a bare surface (the surface: bare tetragonal SrTiO₃(001), SrO-ended)", "what_changes": "the etchant", "here": "Br₂"}, {"series": "A molecule breaks one of its bonds on a bare surface (the etchant: Br₂)", "what_changes": "the surface and its site", "here": "bare tetragonal SrTiO₃(001), SrO-ended"}], "method": {"slab": "The slab was cut from the bulk crystal, with 5 planes, of which the lowest 2 are held. Its back is bare and relaxed. For this record DFT relaxed all but the 40 held atoms of the slab's 96 (Sr₂₄Ti₁₆O₅₆), in a periodic cell of 11.00 by 11.00 Å at 90° (1.21 nm²) that is 25 Å high.", "dft": "Plane-wave PAW DFT, with a cutoff of 540 eV (around which the plane waves fade out), a 2×2 mesh of k-points shifted from Γ by 0.5 and 0.5 of a step, Gaussian smearing of 0.01 eV and a dipole correction. Each gas is one molecule in a box, at the same cutoff. Structures were converged on r²SCAN+rVV10's own forces, to 0.03 eV/Å unless a doubt says otherwise, by our optimiser, in which a learned potential only chooses the next point. Each energy is then a single point with a search for lower electronic states, magnetic ones included. The values in HSE06-D3(BJ), rev-vdW-DF2, RPBE and ωB97M-V are such single points on r²SCAN+rVV10's structures, and not those methods' own minima or saddles. RPBE has no dispersion term, so can put a state that dispersion binds, as it does a large adsorbed molecule, far too high.", "search": "Paths were searched with the potential PET-MAD (PET-MAD-S 1.6, learned from r²SCAN without spin), with D3(BJ) added. From 1 choice of reacting atoms it relaxed 100 poses with the bonds half made, tried to climb from 6 of them to saddles, and drove the bonds from 10 other starts, and found 12 paths, repeats included. 2 of the lowest paths were then tried in DFT. The record gives one that runs downhill from the gas if there is one, and otherwise the lowest, preferring those without side reactions. Each saddle has a negative curvature in DFT, and was followed down on both sides. A lower path, or another reaction altogether, may exist. Any barrier between the gas and the path's start wasn't searched for in DFT. Beside those counts, a second search from 25 new starts, with another learned potential, offered DFT no further path. The lowest product was sought from poses of the whole gas, and then by 619 relaxations in another learned potential, with the fragments set down at random sites or as in like cases' products. DFT relaxed 3 of the forms that those searches gave. The times that are listed leave out those searches' runs on the potentials.", "zero_point_terms": "They are harmonic, from the vibrations of 8 atoms at and around the reacting bonds, with all the others held.", "warnings": "The optimiser's points go through the program's interface for dynamics, which can warn of a trajectory's energy whenever the search jumps to an unrelated structure. A real change of electronic state at a given structure shows against its single point, and is then listed as a doubt."}, "known_errors": ["This sort of step hasn't been checked against measurements. Where 17 saddles from the same search were set against experiments, mostly for small molecules on silicon and metals, r²SCAN+rVV10's energy from the gas was off by 0.38 eV on average (70% of their mean size), and too low in 16.", "In a random 44 steps with a whole barrier, a harder search from another seed moved that by a mean 0.04 eV (3%), and lowered no highest saddle by over 0.05 eV, but in two it found only a barrier 0.3 or 0.5 eV (5 or 48%) higher. Of eight with a partial or stray path, it lowered one by 1.05 eV (75% of those barriers' mean). Of 11 with no barrier, it gave a saddle in one. ", "Energies are electronic ones, extrapolated to no smearing, with no zero-point, thermal or entropy terms and no spin–orbit coupling. They hold for this slab and coverage, and the slab's size wasn't varied for this case.", "The usual search tries only some starts, at nearby pairs of sites, so for a dissociation it can miss a much easier route, such as an attack from another side or by a farther atom."], "doubts": ["This slab is the plain cut of the crystal's low-temperature form, and leaves out any reconstruction of the real face."], "reacting_bonds": {"mechanism_searched": "One Br–Br bond parts. The halves were drawn towards open atoms of the surface, but are free to end anywhere, or to part further.", "site_and_mechanism": "with Br drawn to Sr and Br to O", "bonds_to_break": ["Br97–Br98"], "pairs_that_the_search_drew_together": ["Sr81–Br97", "O89–Br98"]}, "outcome": "One saddle was found on the path.", "values": [{"quantity": "barrier", "definition": "The energy of the saddle less that of the path's start.", "eV": {"r²SCAN+rVV10": 0.0, "HSE06-D3(BJ)": -0.01, "rev-vdW-DF2": 0.01, "RPBE": 0.0, "ωB97M-V": -0.07}, "agreement": "The slab's 4 methods with dispersion lie on both sides of zero, and span 0.08 eV.", "zero_point_term_to_add_eV": {"r²SCAN+rVV10": 0.0}}, {"quantity": "saddle's energy from the gas", "definition": "The energy of the saddle less that of the reactants apart. It's negative where the saddle lies below the gas's level.", "eV": {"r²SCAN+rVV10": -1.79, "HSE06-D3(BJ)": -1.89, "rev-vdW-DF2": -1.61, "RPBE": -1.2, "ωB97M-V": -1.55}, "agreement": "The slab's 4 methods with dispersion agree on the sign, and span 0.34 eV, or 19% of r²SCAN+rVV10's value. RPBE, without dispersion, has the same sign as r²SCAN+rVV10.", "zero_point_term_to_add_eV": {"r²SCAN+rVV10": 0.01}}, {"quantity": "reverse barrier", "definition": "The energy of the saddle less that of the path's end.", "eV": {"r²SCAN+rVV10": 0.1, "HSE06-D3(BJ)": 0.17, "rev-vdW-DF2": 0.05, "RPBE": 0.13, "ωB97M-V": 0.28}, "agreement": "The slab's 4 methods with dispersion span 0.23 eV.", "zero_point_term_to_add_eV": {"r²SCAN+rVV10": 0.0}}, {"quantity": "largest rise", "definition": "Each method's own largest rise from one state to a later one, between the reactants and the products, among the states that it calculated. In r²SCAN+rVV10 it's from the path's start to the saddle.", "eV": {"r²SCAN+rVV10": 0.0, "HSE06-D3(BJ)": 0.0, "rev-vdW-DF2": 0.01, "RPBE": 0.0, "ωB97M-V": 0.0}, "agreement": "The slab's 4 methods with dispersion span 0.01 eV.", "zero_point_term_to_add_eV": {"r²SCAN+rVV10": 0.0}}, {"quantity": "reaction energy", "definition": "The energy of the path's end less that of the reactants apart. It's negative where the step releases energy. The product is the minimum in which this path ends, and may not be the lowest.", "eV": {"r²SCAN+rVV10": -1.89, "HSE06-D3(BJ)": -2.05, "rev-vdW-DF2": -1.65, "RPBE": -1.32, "ωB97M-V": -1.83}, "agreement": "The slab's 4 methods with dispersion agree on the sign, and span 0.40 eV, or 21% of r²SCAN+rVV10's value. RPBE, without dispersion, has the same sign as r²SCAN+rVV10.", "zero_point_term_to_add_eV": {"r²SCAN+rVV10": 0.02}}], "rate_constants": {"about": "log₁₀ of rates in s⁻¹ over one saddle at one site, by harmonic transition-state theory. Each takes its method's energies, and r²SCAN+rVV10's quantum vibrations of the atoms that the zero-point terms cover, with those under 50 cm⁻¹ raised to that. The spread is that of the methods with dispersion. It isn't the whole error, since tunnelling, other paths, anharmonic motion and the other atoms' entropy are left out. None is given where a barrier is too low for the theory, or from a molecule that the method binds by under 3kT. They haven't been checked against measurements, and aren't rates of growth or etching.", "tables": [{"of": "Backwards from the path's end over the saddle.", "rates": [{"celsius": 25, "log10_per_second": {"r²SCAN+rVV10": 10.2, "HSE06-D3(BJ)": 9.1, "rev-vdW-DF2": 11.1, "RPBE": 9.8, "ωB97M-V": 7.1}, "spread_in_decades": 4.0}, {"celsius": 250, "log10_per_second": {"r²SCAN+rVV10": 10.9, "HSE06-D3(BJ)": 10.3, "rev-vdW-DF2": 11.4, "RPBE": 10.7, "ωB97M-V": 9.2}, "spread_in_decades": 2.2}, {"celsius": 600, "log10_per_second": {"r²SCAN+rVV10": 11.3, "HSE06-D3(BJ)": 10.9, "rev-vdW-DF2": 11.6, "RPBE": 11.1, "ωB97M-V": 10.3}, "spread_in_decades": 1.3}]}]}, "notes": ["A separate search over sites and conformers found no product of this equation alone that lies more than 0.05 eV below this path's.", "In the potential, 10 of the 12 paths that were found reached the product with no saddle."], "states": {"about": "All of these are r²SCAN+rVV10's, unless a key names another method. An atom's number is its place in the cell, and a bonded neighbour is any atom within about 1.3 times the sum of the covalent radii, which at a saddle can be a mere contact. Energies count from the surface before the step, with any arriving gas far away. An imaginary wavenumber is from DFT's curvature along a direction that the optimiser's model gave, so its size is a lower limit. A slab's gap and edges are those of the whole thin slab at its k-points, surface states and underside included, so they aren't the material's own. Those points omit Γ, so they can overstate even the slab's gap, and serve only to compare states. Where a molecule has no bound empty level, its LUMO is a state of its box. The dipole is the whole cell's, and is positive where its positive end is on top.", "in_order": [{"state": "the surface before the step", "is": "a minimum", "bonded_neighbours_Å": {"Sr81": "8 O at 2.56 to 2.76", "O89": "Ti57 1.92, Sr83 2.75, Sr86 2.76, Sr85 2.76, Sr81 2.76"}, "bader_charges_e": {"Sr81": 1.61, "O89": -1.39}, "gap_eV": {"r²SCAN+rVV10": 2.74, "HSE06-D3(BJ)": 3.88}, "band_edges_from_the_vacuum_eV": {"r²SCAN+rVV10": {"highest_filled": -4.13, "lowest_empty": -1.4}, "HSE06-D3(BJ)": {"highest_filled": -4.77, "lowest_empty": -0.89}}, "dipole_e_Å": 0.0}, {"state": "the arriving gas", "is": "a molecule of Br₂", "lengths_Å": {"Br97–Br98": 2.29}, "bonded_neighbours_Å": {"Br97": "Br98 2.29", "Br98": "Br97 2.29"}, "bader_charges_e": {"Br97": 0.0, "Br98": 0.0}, "homo_lumo_gap_eV": {"r²SCAN+rVV10": 2.65, "HSE06-D3(BJ)": 3.71}}, {"state": "the path's start", "is": "a minimum", "energy_eV": -1.79, "lengths_Å": {"Br97–Br98": 2.86, "Sr81–Br97": 5.71, "O89–Br98": 1.92}, "bonded_neighbours_Å": {"Sr81": "8 O at 2.52 to 2.89, Br98 3.60", "O89": "Br98 1.92, Ti57 2.36, Sr86 2.45, Sr81 2.63, Sr83 3.08", "Br97": "Br98 2.86, Sr85 3.13", "Br98": "O89 1.92, Br97 2.86, Sr85 2.94, Sr83 3.27, Sr81 3.60"}, "bader_charges_e": {"Sr81": 1.63, "O89": -1.09, "Br97": -0.66, "Br98": 0.06, "sum over the atoms from the gas": -0.59}, "gap_eV": {"r²SCAN+rVV10": 2.73, "HSE06-D3(BJ)": 3.84}, "dipole_e_Å": -1.13, "other_bonds_since_the_reactants": "Sr81–Br98, Sr83–Br98, Sr85–Br97 and Sr85–Br98 formed, and Ti57–O89 and Sr85–O89 parted"}, {"state": "the saddle", "is": "a saddle", "energy_eV": -1.79, "lengths_Å": {"Br97–Br98": 3.01, "Sr81–Br97": 5.93, "O89–Br98": 1.9}, "imaginary_wavenumber_per_cm": 17, "bonded_neighbours_Å": {"Sr81": "8 O at 2.52 to 2.88, Br98 3.69", "O89": "Br98 1.90, Ti57 2.42, Sr86 2.47, Sr81 2.61", "Br97": "Sr85 3.09", "Br98": "O89 1.90, Sr85 2.96, Sr83 3.23, Sr81 3.69"}, "bader_charges_e": {"Sr81": 1.63, "O89": -1.06, "Br97": -0.71, "Br98": 0.08, "sum over the atoms from the gas": -0.63}, "gap_eV": {"r²SCAN+rVV10": 2.7, "HSE06-D3(BJ)": 3.7}, "dipole_e_Å": -1.14, "other_bonds_since_the_reactants": "Sr83–Br98, Sr85–Br97 and Sr85–Br98 formed, and Ti57–O89 and Sr85–O89 parted"}, {"state": "the path's end", "is": "a minimum", "energy_eV": -1.89, "lengths_Å": {"Br97–Br98": 3.96, "Sr81–Br97": 6.6, "O89–Br98": 1.84}, "bonded_neighbours_Å": {"Sr81": "8 O at 2.51 to 2.82", "O89": "Br98 1.84, Ti57 2.48, Sr86 2.57, Sr81 2.61", "Br97": "Sr84 3.11, Sr85 3.14", "Br98": "O89 1.84, Sr85 3.17, Sr83 3.27"}, "bader_charges_e": {"Sr81": 1.62, "O89": -1.0, "Br97": -0.83, "Br98": 0.12, "sum over the atoms from the gas": -0.71}, "gap_eV": {"r²SCAN+rVV10": 2.12, "HSE06-D3(BJ)": 3.17}, "dipole_e_Å": -1.05, "other_bonds_since_the_reactants": "Sr83–Br98, Sr84–Br97, Sr85–Br97 and Sr85–Br98 formed, and Ti57–O89 and Sr85–O89 parted"}]}, "structures": {"about": "Positions in Å of the reacting groups and the atoms that hold them, with the vacuum along +z. The minima and saddles are r²SCAN+rVV10's. The slab is periodic in its plane, so two bonded atoms may be printed a cell apart.", "the path's start": "Ti57 11.00 0.00 11.81; Sr81 13.78 -0.05 13.71; Sr83 8.19 -0.01 13.71; Sr84 8.22 5.50 13.71; Sr85 10.99 3.05 13.81; Sr86 11.01 -2.88 13.70; O89 11.21 -0.48 14.11; Br97 10.29 3.21 16.85; Br98 10.78 0.70 15.57", "the saddle": "Ti57 11.00 0.00 11.81; Sr81 13.79 -0.04 13.70; Sr83 8.16 0.01 13.71; Sr84 8.22 5.47 13.75; Sr85 11.02 3.04 13.80; Sr86 11.02 -2.87 13.71; O89 11.26 -0.45 14.17; Br97 10.01 3.40 16.70; Br98 10.70 0.69 15.58", "the path's end": "Ti57 10.99 0.02 11.79; Sr81 13.84 -0.01 13.68; Sr83 8.11 0.02 13.69; Sr84 8.20 5.47 13.85; Sr85 11.01 3.03 13.85; Sr86 11.03 -2.86 13.72; O89 11.31 -0.36 14.22; Br97 9.57 4.24 16.36; Br98 10.63 0.48 15.71"}, "run_times": ["search for the step's paths with the learned potential PET-MAD and D3(BJ) (98 atoms): 945 s on 16 vCPUs (AMD EPYC).", "starts for a second search with the learned potential PET-MAD and D3(BJ) (98 atoms): 374 s on 8 vCPUs (AMD EPYC).", "searches for saddles and their ends with a learned potential, and not DFT (98 atoms): 12 s on one shared H100.", "r²SCAN+rVV10 relaxation, with the learned potential PET-MAD choosing the steps, 4 runs (96 to 98 atoms): 78 to 483 s each on 16 vCPUs (AMD EPYC 9755, Intel Xeon 6975P-C).", "r²SCAN+rVV10 single point, with a search for lower electronic states, 7 runs (96 to 98 atoms): 296 to 556 s each on 16 vCPUs (AMD EPYC, AMD EPYC 9755, Intel Xeon).", "r²SCAN+rVV10 relaxation of a molecule in the DFT code, with the learned potential PET-MAD choosing the steps (2 atoms): 21 s on 8 vCPUs (AMD EPYC).", "r²SCAN+rVV10 single point of a molecule in the DFT code, with a search for lower electronic states (2 atoms): 22 s on 8 vCPUs (AMD EPYC).", "r²SCAN+rVV10 search for saddles and their ends in the DFT code, with the learned potential PET-MAD choosing the steps (98 atoms): 1,482 s on 16 vCPUs (AMD EPYC).", "rev-vdW-DF2 single point of a molecule in the DFT code, with a search for lower electronic states (2 atoms): 17 s on 8 vCPUs (AMD EPYC).", "RPBE single point of a molecule in the DFT code, with a search for lower electronic states (2 atoms): 7 s on 8 vCPUs (AMD EPYC).", "HSE06-D3(BJ) single point of a molecule in the DFT code, with a search for lower electronic states (2 atoms): 16 s on 8 vCPUs (AMD EPYC).", "ωB97M-V single point of a molecule in the DFT code, with a search for lower electronic states (2 atoms): 29 s on 8 vCPUs (AMD EPYC).", "rev-vdW-DF2 single point, with a search for lower electronic states (96 atoms): 92 s on 16 vCPUs (AMD EPYC).", "RPBE single point, with a search for lower electronic states (96 atoms): 101 s on 16 vCPUs (AMD EPYC).", "HSE06-D3(BJ) single point, with a search for lower electronic states (96 atoms): 1,663 s on 16 vCPUs (Intel Xeon).", "a run of the DFT code that needed more memory (96 atoms): 5,111 s on 16 vCPUs (Intel Xeon).", "ωB97M-V single point, with a search for lower electronic states (96 atoms): 85 s on one H100.", "rev-vdW-DF2 single points on 3 structures in the DFT code, with a search for lower electronic states (98 atoms): 741 s on 16 vCPUs (Intel Xeon).", "RPBE single points on 3 structures in the DFT code, with a search for lower electronic states (98 atoms): 887 s on 16 vCPUs (Intel Xeon).", "HSE06-D3(BJ) single points on 3 structures in the DFT code, with a search for lower electronic states (98 atoms): 82 s on one H100.", "ωB97M-V single points on 3 structures in the DFT code, with a search for lower electronic states (98 atoms): 262 s on one H100.", "r²SCAN+rVV10 force constants by finite differences in the DFT code, 4 runs (96 to 98 atoms): 929 to 1,166 s each on 16 vCPUs (AMD EPYC, Intel Xeon, Intel Xeon 6975P-C).", "r²SCAN+rVV10 force constants by finite differences in the DFT code (2 atoms): 33 s on 8 vCPUs (AMD EPYC)."]}